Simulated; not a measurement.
{"formula": "BaAlF5", "space_group": "P2_12_12_1", "property": "lattice thermal conductivity", "of": {"temperature_K": 600}, "method": {"name": "the phonons' Boltzmann equation with three-phonon, four-phonon and isotope scattering, and wave-like tunnelling between branches, on forces from r²SCAN", "program": "The DFT code, phono3py 4.13 and FourPhonon 1.3, with our own scripts for the force constants", "known_error": "In our test of r²SCAN near 300 K on 7 crystals with such strongly damped phonons, it was typically a factor of 1.4 from the measured value, and mostly too low."}, "notes": ["The conductivity is a mean over directions, for the perfect lattice as it is at 0 K, whether or not that survives to this temperature.", "The force constants were fitted to the forces in 70 randomly displaced supercells, with Born charges found by perturbation theory with r²SCAN.", "The strongest bonds set the cubic forces' share, which says little of a loosely held atom.", "The carriers' medians are weighted by the heat that each mode carries, and that of the free path needn't be the product of the other two. These medians follow whichever modes still carry the heat, so more scattering can raise them.", "Branches are counted from the lowest at each wavevector.", "The phonons' mesh has 189 wavevectors, and a listed mode's share of the heat is that of all its equivalent wavevectors together. The modes nearest Γ also stand for the longer waves that the mesh misses, so their shares, and those of the lowest frequencies, depend on the mesh. The four-phonon rates are sampled at random, so the lifetime and share of a mode that is scattered mostly that way can be far off.", "Tunnelling between branches is in the conductivity, and is left out of the shares of the heat and of the medians.", "The grains' walls are taken to scatter every phonon. The values by axis within one grain have the bulk crystal's tunnelling.", "An element's sites are numbered in the order in which the structure lists them.", "Wavevectors q are in the reciprocal axes of the conventional cell.", "The remaining notes are on the crystal's structure and ground state.", "The gap of a halide in r²SCAN is typically 25 to 35% too narrow, by our tests."], "caution": "Some of these results are doubtful; see the notes after them.", "values": {"conductivity_W_per_m_K": 1.1, "conductivity_by_axis_W_per_m_K": {"a": 1.2, "b": 0.97, "c": 1.0}, "isotopically_pure_conductivity_W_per_m_K": 1.1, "conductivity_in_100_nm_grains_W_per_m_K": 1.0, "conductivity_by_axis_within_one_100_nm_grain_W_per_m_K": {"a": 1.2, "b": 0.91, "c": 0.97}, "frequency_below_which_heat_is_carried_in_100_nm_grains_cm-1": {"50%": 51, "90%": 360}, "percent_of_heat_by_the_lowest_three_branches_in_100_nm_grains": 56, "lattice_thermal_diffusivity_mm2_per_s": 0.37, "isochoric_heat_capacity_MJ_per_m3_K": 2.92, "heat_carriers": {"median_free_path_nm": 4.7, "median_speed_km_per_s": 2.2, "median_lifetime_ps": 1.9, "percent_of_heat_capacity_that_carries_half_the_heat": 0.8}, "frequency_below_which_heat_is_carried_cm-1": {"50%": 47, "90%": 340}, "percent_of_heat_by_frequency_cm-1": {"0 to 100": 79, "100 to 200": 6, "200 to 300": 2, "300 to 400": 5, "400 to 500": 1, "500 to 600": 3, "over 600": 4}, "percent_of_heat_by_branch": {"1": 26, "2": 23, "3": 11, "4": 5, "5": 9, "6": 1, "7 to 84": 26}, "modes_that_carry_the_most_heat": [{"branch": 2, "at": "q = (0, 0, 1/3)", "equivalent_wavevectors": 2, "frequency_cm-1": 20, "speed_km_per_s": 2.4, "lifetime_ps": 15, "percent_of_heat": 3.4}, {"branch": 1, "at": "q = (0, 1/7, 0)", "equivalent_wavevectors": 2, "frequency_cm-1": 20, "speed_km_per_s": 2.4, "lifetime_ps": 14, "percent_of_heat": 3.1}, {"branch": 1, "at": "q = (1/9, 0, 0)", "equivalent_wavevectors": 2, "frequency_cm-1": 19, "speed_km_per_s": 2.5, "lifetime_ps": 14, "percent_of_heat": 2.9}, {"branch": 2, "at": "q = (1/9, 0, 1/3)", "equivalent_wavevectors": 4, "frequency_cm-1": 31, "speed_km_per_s": 2.8, "lifetime_ps": 5.5, "percent_of_heat": 2.6}, {"branch": 2, "at": "q = (1/9, 1/7, 0)", "equivalent_wavevectors": 4, "frequency_cm-1": 28, "speed_km_per_s": 2.3, "lifetime_ps": 7.7, "percent_of_heat": 2.6}, {"branch": 1, "at": "q = (0, 0, 1/3)", "equivalent_wavevectors": 2, "frequency_cm-1": 19, "speed_km_per_s": 2.2, "lifetime_ps": 14, "percent_of_heat": 2.5}, {"branch": 1, "at": "q = (1/9, 1/7, 1/3)", "equivalent_wavevectors": 8, "frequency_cm-1": 29, "speed_km_per_s": 2.2, "lifetime_ps": 4.5, "percent_of_heat": 2.5}, {"branch": 2, "at": "q = (0, 1/7, 1/3)", "equivalent_wavevectors": 4, "frequency_cm-1": 32, "speed_km_per_s": 2.7, "lifetime_ps": 4.7, "percent_of_heat": 2.1}], "heat_capacity_weighted_anharmonic_linewidth_percent_of_frequency": 6.6, "cubic_forces_at_classical_thermal_displacements_percent_of_harmonic": 23, "four_phonon_percent_of_heat_carrying_phonons_scattering": 16, "tunnelling_percent_of_conductivity": 43}, "structure": {"cell": {"a": 4.873, "b": 5.625, "c": 13.695}, "sites": [["Ba", "4a", 0.2272, 0.1592, 0.3422], ["Al", "4a", 0.1787, 0.1492, 0.0841], ["F", "4a", 0.0269, 0.8444, 0.4988], ["F", "4a", 0.0495, 0.8999, 0.0197], ["F", "4a", 0.1074, 0.6492, 0.3318], ["F", "4a", 0.15, 0.0484, 0.667], ["F", "4a", 0.2008, 0.5954, 0.6483]], "relaxed_in": "r²SCAN", "starting_structure": "a measured one from the Crystallography Open Database"}, "ground_state": {"method": "r²SCAN", "program": "dft", "energy_above_hull_meV_per_atom": 0, "magnetic_order": "none"}, "notes_on_the_results": {"notes": ["The conductivity would be 12% higher without four-phonon scattering, and unchanged in the relaxation-time approximation.", "Our own correction for the longest sound waves, which phono3py's mesh samples poorly, gives 9% of the conductivity.", "Tunnelling isn't calculated again for the mean values without four-phonon scattering, with one isotope of each element and in grains, but is held at 0.46 W/(m K).", "By the fitted force constants, the lowest optical mode at Γ is 42 cm⁻¹, with 48% of its kinetic energy on F (12% on F2 and 12% on F1), 39% on Ba and 13% on Al; and the lowest mode of the waves that double the cell, at q = (0, 0, 1/2), is 27 cm⁻¹, with 49% of its kinetic energy on Ba, 40% on F and 11% on Al. Under 40 cm⁻¹ the fit can be off by tens of cm⁻¹, and can hide a weak instability.", "At 600 K its phonons are strongly damped. Heat then also shifts their frequencies, which is left out, and can change the value by a third or more.", "A separate calculation of its harmonic spectrum, by frozen waves, found no imaginary mode at its own wavevectors."]}, "run_times": {"this_property": ["Drawing of randomly displaced supercells: 3 s on 4 vCPUs (AMD EPYC).", "r²SCAN single point, 74 runs: from 9 s (112 atoms, 2 k-points) to 42 s (140 atoms, 6 k-points) on 16 vCPUs (AMD EPYC), summing to 22 min.", "r²SCAN DFPT permittivity and Born charges with their ground state (28 atoms, 24 k-points, further k-points of its own for the field's response): 63 s on 4 vCPUs (Intel Xeon 6975P-C).", "phono3py and FourPhonon, phonon Boltzmann transport with three-phonon scattering and randomly sampled four-phonon processes, after a fit of force constants to given forces (28 atoms, 189 three-phonon q-points): 7.8 min on 16 vCPUs (AMD EPYC).", "Together these used 8.1 vCPU-hours."]}}